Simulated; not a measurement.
{"formula": "La4Ir2Br", "space_group": "R-3m", "property": "optical response and colour of a metal", "method": {"name": "r²SCAN+rVV10", "program": "dft", "known_error": "In our tests on 21 metals, its reflectance near 633 nm missed the measured one by 4 percentage points in the median, but by 19 to 28 in copper, TiN and AuAl₂, and in an earlier test by 38 in VN."}, "notes": ["The spectrum is that of independent particles, without local fields or spin–orbit coupling. The free electrons' damping isn't calculated, but taken as 0.1 eV. The transitions between bands are smeared by 0.1 eV, and their lifetimes, which would smooth peaks and dips, are left out.", "A reflectance is a flat surface's at normal incidence, and the colour is that of its mirror reflection in daylight. They and ε are means over polarisations. The film is free-standing and has that mean ε, and the sunlight is AM1.5G. The sphere is far smaller than the wavelength, and a value for a range is a mean over photon energy. The dip is the lowest clear local minimum from 390 to 750 nm, and its place is only rough.", "Local fields would change ε most for light polarised perpendicular to its layers. r²SCAN+rVV10 misplaces the f levels of La, so the transitions from or to them are unreliable.", "The lowest plasmon is taken as the first energy at which ε₁ rises through zero with an ε₂ under 2, or under 5 if that zero is sharp. The strongest peak of energy loss can lie far higher. Over 8 eV ε₁ often grazes zero, so the plasmon can be many eV wide, and another zero could have counted. Its energy hasn't been tested against measurement."], "structure": {"cell": {"a": 4.21, "c": 43.206}, "sites": [["La", "6c", 0, 0, 0.1239], ["La", "6c", 0, 0, 0.279], ["Ir", "6c", 0, 0, 0.4228], ["Br", "3a", 0, 0, 0]], "relaxed_in": "r²SCAN+rVV10", "starting_structure": "a calculated one from the Alexandria database"}, "values": {"unscreened_plasma_energy_of_free_electrons_eV": 2.3, "least_unscreened_plasma_energy_over_polarisations_eV": 1.45, "polarisation_of_plasmon_and_onset": "across c", "lowest_plasmon_eV": 10.42, "interband_onset_eV": null, "reflectance_percent": {"450 nm": 30, "550 nm": 31, "633 nm": 41, "650 nm": 45}, "permittivity_at_633_nm": {"ε1": -1.0, "ε2": 6.9}, "dip_in_reflectance": {"wavelength_nm": 510, "reflectance_percent": 24}, "interband_ε2": {"0.5 eV": 35, "0.75 eV": 23, "1 eV": 30, "1.25 eV": 25, "1.5 eV": 17, "2 eV": 6.3, "3 eV": 9.0, "5 eV": 7.7}, "plasmonic_quality_−ε1/ε2_at_633_nm": 0.15, "colour_CIELAB": {"L*": 62, "a*": 9, "b*": 0, "C*": 9}, "sunlight_absorbed_by_an_opaque_piece_percent": 54, "daylight_through_a_10_nm_film_percent": 54, "width_of_hyperbolic_range_eV": 0.0, "absorption_of_a_small_sphere_in_water_um2_per_um3": {"400 to 700 nm": 17, "700 to 1350 nm": 7.6}, "mean_interband_ε2_from_800_to_2500_nm": 25}, "ground_state": {"method": "r²SCAN+rVV10", "program": "dft", "energy_above_hull_meV_per_atom": 27, "magnetic_order": "none"}, "notes_on_the_results": {"notes": ["The free electrons' plasma energy is 2.30 eV (2.6 across c and 1.4 along c). The plasmon is given for light polarised across c, where the crystal conducts best. That polarisation's ε₁ first rises through zero at 0.74 eV, but with an ε₂ of 24 that is too damped to count as a plasmon. The lowest zero that is sharp, or has little loss, is the plasmon at 10.42 eV.", "Up to 8 eV, the mean ε₂ of the transitions between bands has local peaks of 14 at 3.5 eV and 6.2 at 6.6 eV. For light polarised across c, the ε₂ of the transitions between bands is already over 1 at 0.3 eV, the lowest energy that is looked at, so no onset is given. A clear window, in which it stays under 1 just above the plasmon, is looked for only where the plasmon lies under 5 eV.", "At 633 nm, by axis, ε is −2.0 + 6.5i across c and 0.93 + 7.7i along c. Depending on the polarisation, it reflects 43% across c and 36% along c, a contrast of 8 points by the unrounded values.", "Between 0.5 and 5 eV, a small sphere of it in water absorbs with its most prominent peak at 1.97 eV, where its cross-section for each volume is 27 μm² per μm³ and ε is −1.7 + 6.3i for the polarisation that absorbs most. By 5 eV that cross-section has risen further, to 64. The sphere's plasmon needs ε₁ near −3.5 and a small ε₂.", "From 0.3 eV, the lowest energy that is looked at, to 0.74 eV, ε₁ is negative for one polarisation and positive for another, and that is the widest of several such stretches. But to count as hyperbolic it has to be larger in size than ε₂ in both, and no such range is 0.05 eV wide. Within that stretch it comes nearest at 0.52 eV, where ε is −28 + 41i across c and 19 + 24i along c."]}, "run_times": {"this_property": ["r²SCAN+rVV10 single point with independent-particle optics (7 atoms, 289 k-points, 162 bands, k·p interpolation between the k-points): 99 s on 4 vCPUs (Intel Xeon)."]}}